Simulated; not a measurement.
{"formula": "VRh2Cu", "space_group": "Fm-3m", "property": "optical response and colour of a metal", "method": {"name": "r²SCAN", "program": "dft", "known_error": "In our tests on 21 metals, its reflectance near 633 nm missed the measured one by 4 percentage points in the median, but by 19 to 28 in copper, TiN and AuAl₂, and in an earlier test by 38 in VN."}, "notes": ["The spectrum is that of independent particles, without local fields or spin–orbit coupling. The free electrons' damping isn't calculated, but taken as 0.1 eV. The transitions between bands are smeared by 0.1 eV, and their lifetimes, which would smooth peaks and dips, are left out.", "A reflectance is a flat surface's at normal incidence, and the colour is that of its mirror reflection in daylight. They and ε are means over polarisations. The film is free-standing and has that mean ε, and the sunlight is AM1.5G. The sphere is far smaller than the wavelength, and a value for a range is a mean over photon energy. The dip is the lowest clear local minimum from 390 to 750 nm, and its place is only rough.", "r²SCAN puts the filled d bands of Cu too high, so any transitions from them begin too low, in a true metal by some tenths of an eV.", "The lowest plasmon is taken as the first energy at which ε₁ rises through zero with an ε₂ under 2, or under 5 if that zero is sharp. The strongest peak of energy loss can lie far higher. Over 8 eV ε₁ often grazes zero, so the plasmon can be many eV wide, and another zero could have counted. Its energy hasn't been tested against measurement."], "values": {"unscreened_plasma_energy_of_free_electrons_eV": 2.69, "lowest_plasmon_eV": 9.11, "interband_onset_eV": null, "reflectance_percent": {"450 nm": 71, "550 nm": 72, "633 nm": 65, "650 nm": 66}, "permittivity_at_633_nm": {"ε1": 8.0, "ε2": 48}, "dip_in_reflectance": {"wavelength_nm": 480, "reflectance_percent": 68}, "interband_ε2": {"0.5 eV": 76, "0.75 eV": 64, "1 eV": 57, "1.25 eV": 52, "1.5 eV": 38, "2 eV": 50, "3 eV": 23, "5 eV": 7.0}, "colour_CIELAB": {"L*": 87, "a*": -3, "b*": 0, "C*": 3}, "sunlight_absorbed_by_an_opaque_piece_percent": 33, "daylight_through_a_10_nm_film_percent": 7, "absorption_of_a_small_sphere_in_water_um2_per_um3": {"400 to 700 nm": 6.5, "700 to 1350 nm": 2.4}, "mean_interband_ε2_from_800_to_2500_nm": 56}, "structure": {"cell": {"a": 5.918}, "sites": [["V", "4a", 0, 0, 0], ["Rh", "8c", 0.25, 0.25, 0.25], ["Cu", "4b", 0.5, 0.5, 0.5]], "relaxed_in": "r²SCAN", "starting_structure": "a calculated one from the Alexandria database"}, "ground_state": {"method": "r²SCAN", "program": "dft", "energy_above_hull_meV_per_atom": 6, "magnetic_order": "none"}, "notes_on_the_results": {"notes": ["The mean ε₁ first rises through zero at 0.23 eV, but with an ε₂ of 130 that is too damped to count as a plasmon. The lowest zero that is sharp, or has little loss, is the plasmon at 9.11 eV.", "Up to 8 eV, the mean ε₂ of the transitions between bands has a local peak of 61 at 2.1 eV. It is already over 1 at 0.3 eV, the lowest energy that is looked at, so no onset is given. A clear window, in which it stays under 1 just above the plasmon, is looked for only where the plasmon lies under 5 eV.", "Between 0.5 and 5 eV, a small sphere of it in water absorbs with its most prominent peak at 1.40 eV, where its cross-section for each volume is 3.4 μm² per μm³ and ε is 13 + 37i. By 5 eV that cross-section has risen further, to 73. The sphere's plasmon needs ε₁ near −3.5 and a small ε₂.", "The remaining notes are on the crystal's structure and ground state.", "The crystal lies 6 meV per atom above another structure of this formula, one from Alexandria in space group Pmmn."]}, "run_times": {"this_property": ["r²SCAN single point with independent-particle optics (4 atoms, 11×11×11 k-mesh, 67 bands, k·p interpolation between the k-points): 24 s on 4 vCPUs (AMD EPYC)."]}}